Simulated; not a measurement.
{"reaction": "Pt(CO)3(NH3) → Pt(CO)2(NH3) + CO", "what": "Loss of CO from amminetricarbonylplatinum as a neutral molecule, in the gas", "ligands": {"CO": "carbonyl", "NH3": "ammine"}, "about": "Each species is calculated as one uncharged molecule in vacuum, in its lowest form found, whatever its form in a real solid, liquid or vapour. Molecules are chosen to fill series, and some have never been made.", "series": ["Loss of CO from Pt(CO)3Z (Z neutral) as a neutral molecule, in the gas"], "method": {"program": "The DFT code, in Gaussian basis sets, with all electrons and scalar relativity (X2C).", "structures": "Shapes, conformers and spins were searched with the learned potential OrbMol-v2. The lowest few of each spin were then relaxed in PBE0-D3(BJ), which also gave the harmonic vibrations. That used x2c-TZVPPall on C and H, and the energies' basis on other atoms.", "energies": "Single points on those structures, each with a search for lower electronic states, in x2c-TZVPPall (quadruple zeta from K on) with added diffuse functions, and with no counterpoise correction. Open shells are unrestricted, and so is a singlet where that lowers it. Each species has the spin that is lowest in ωB97M-V, which is the main method. ωB97M(2) is a double hybrid.", "CCSD(T)": "On restricted Hartree–Fock orbitals, in x2c-TZVPPall, plus MP2's change on going to x2c-QZVPPall with added diffuse functions. Hf to Hg instead have cc-pwCVTZ-PP and cc-pwCVQZ-PP, with core potentials. The valence is correlated, with any shells just under it, and the rest is frozen. It isn't extrapolated to a complete basis.", "thermal_terms": "An ideal gas at 1 bar, of rigid rotors with PBE0-D3(BJ)'s unscaled harmonic vibrations. The entropy of modes under about 100 cm⁻¹ is damped by Grimme's formula. Only one conformer counts, so entropies and free energies of floppy molecules are rough. All the methods share these terms, and the spin–orbit shift.", "charges_and_bond_orders": "Intrinsic charges and spin populations come from the DFT code's own form of intrinsic atomic orbitals, and bond orders are Wiberg–Mayer indices in similar orbitals.", "spin_orbit_coupling": "Its shift is that of self-consistent two-component PBE0, in a triple-zeta basis with spin–orbit core potentials on heavy atoms. A light degenerate radical has its first-order lowering instead, and a free F, Cl or Br atom has its hydride's shift plus that lowering (an atom's from the DFT code's built-in PBE atom)."}, "check_against_measurements": "This reaction counts as unchecked, as the check had too few cases like it. On 25 measured binding enthalpies of neutral ligands (mostly CO on transition metals, and amines and ethers on group 13), ωB97M-V is off by a mean of 13 kJ/mol (12%), and misses the marks that were set beforehand.", "check_of_the_search": "Of 139 random reactions that were searched again, with 2.5 times the effort and other random starts, 0 of 263 species and 2 of 32 saddles came out over 4 kJ/mol lower. The largest fall in a barrier was 41 kJ/mol (13%). The reaction enthalpies moved by a mean of 0.1 kJ/mol (0.04%). That leaves out 1 whose repeat hadn't ended.", "products_less_reactants": {"enthalpy_at_298_K_kJ_per_mol": {"ωB97M-V": 56.3, "PBE0-D3(BJ)": 74.8, "r²SCAN-D4": 85.8, "ωB97M(2)": 63.7, "CCSD(T)": 50.5}, "agreement": "The 5 values agree on its sign. They span 35 kJ/mol, or 63% of ωB97M-V's.", "its_parts_kJ_per_mol": {"ωB97M-V electronic energy": 58.8, "spin–orbit shift": 1.6, "PBE0-D3(BJ) zero-point energy": -5.2, "heating to 298 K": 1.1}, "PBE0-D3(BJ)_entropy_at_298_K_J_per_mol_K": 150, "ωB97M-V_Gibbs_energy_at_1_bar_kJ_per_mol": {"298 K": 12, "500 K": -20, "700 K": -51}, "D3(BJ)_dispersion's_part_of_PBE0's_value_kJ_per_mol": 7.4}, "the_broken_bond_in_PBE0-D3(BJ)": {"ligand": "CO", "distances_Å": {"Pt–C": 1.914}, "bond_order": 0.81, "relaxed_force_constant_N_per_m": 250, "ligand's_intrinsic_charge_e": -0.26, "ligand's_Bader_charge_e": -0.15, "electronic_energy_to_part_the_unrelaxed_fragments_kJ_per_mol": 188, "their_relaxation_afterwards_kJ_per_mol": {"the rest": -109, "the ligand": -2}}, "ceilings_on_the_rate": {"method": "A rough ceiling, as no path was searched: the equilibrium constant, times the rate at which the two products would rejoin if every collision of hard spheres 5 Å across did so, and at most kT/h. A barrier to rejoining, a change of spin or the need to line up makes the real rate lower, perhaps by powers of ten. It's the forward rate alone, in the high-pressure limit, so a small molecule at a reactor's pressure can be far slower, and a surface far faster. The rates aren't checked against measurements, and an error of 10 kJ/mol changes one 8-fold at 300 °C. The methods share their entropies, whose error can be tenfold too, and isn't in the spread.", "200 °C": {"log10_of_the_rate_per_s": {"ωB97M-V": 11.6, "PBE0-D3(BJ)": 9.6, "r²SCAN-D4": 8.4, "ωB97M(2)": 10.8, "CCSD(T)": 12.3}, "spread_across_methods_in_powers_of_ten": 3.9, "in_ωB97M-V": {"set_by": "the products' parting", "ΔH_kJ_per_mol": 54, "log10_of_the_prefactor_of_exp(−ΔH/RT)_per_s": 17.6}}, "300 °C": {"log10_of_the_rate_per_s": {"ωB97M-V": 12.7, "PBE0-D3(BJ)": 11.0, "r²SCAN-D4": 10.0, "ωB97M(2)": 12.0, "CCSD(T)": 13.1}, "spread_across_methods_in_powers_of_ten": 3.1, "at the cap that kT/h sets": ["CCSD(T)"], "in_ωB97M-V": {"set_by": "the products' parting", "ΔH_kJ_per_mol": 53, "log10_of_the_prefactor_of_exp(−ΔH/RT)_per_s": 17.5}}, "400 °C": {"log10_of_the_rate_per_s": {"ωB97M-V": 13.1, "PBE0-D3(BJ)": 12.0, "r²SCAN-D4": 11.1, "ωB97M(2)": 12.9, "CCSD(T)": 13.1}, "spread_across_methods_in_powers_of_ten": 2.0, "at the cap that kT/h sets": ["ωB97M-V", "CCSD(T)"]}}, "species": [{"species": "Pt(CO)3(NH3)", "name": "amminetricarbonylplatinum", "formula": "C3H3NO3Pt", "spin": "singlet", "starts_relaxed": {"by the learned potential": 16, "by DFT, until clearly higher": 2}, "in_PBE0-D3(BJ)": {"bonds_to_the_centre": [{"ligand": "CO", "count": 3, "distances_Å": {"Pt–C": 1.914}, "bond_order": 0.81, "relaxed_force_constant_N_per_m": 250, "ligand's_intrinsic_charge_e": -0.26}, {"ligand": "NH3", "count": 1, "distances_Å": {"Pt–N": 2.488}, "bond_order": 0.12, "relaxed_force_constant_N_per_m": 27, "ligand's_intrinsic_charge_e": 0.1}], "angles_degrees": {"C–Pt–C": [116], "C–Pt–N": [102]}, "centre's_charge_e": {"intrinsic": 0.67, "Bader": 0.32}, "dipole_moment_D": 4.84, "highest_filled_level_eV": -6.97, "orbital_gap_eV": 5.21, "zero_point_energy_kJ_per_mol": 160.2, "entropy_at_298_K_J_per_mol_K": 437, "strongest_harmonic_infrared_bands_[cm⁻¹,km/mol]": [[386, 75], [450, 65], [1091, 111], [2099, 2646], [2160, 137]], "atoms_Å": "Pt 0.000 0.000 0.000; C -0.170 -0.381 -1.868; O -0.221 -0.506 -3.000; C -1.139 1.379 0.682; O -1.751 2.276 1.027; C 1.779 -0.044 0.706; O 2.858 0.026 1.066; N -1.003 -2.032 1.026; H -0.574 -2.868 0.654; H -1.995 -2.074 0.838; H -0.871 -2.028 2.028"}}, {"species": "Pt(CO)2(NH3)", "name": "amminedicarbonylplatinum", "formula": "C2H3NO2Pt", "spin": "singlet", "starts_relaxed": {"by the learned potential": 16, "by DFT, until clearly higher": 1}, "in_PBE0-D3(BJ)": {"bonds_to_the_centre": [{"ligand": "CO", "count": 2, "distances_Å": {"Pt–C": 1.87}, "bond_order": 0.98, "relaxed_force_constant_N_per_m": 296, "ligand's_intrinsic_charge_e": -0.23}, {"ligand": "NH3", "count": 1, "distances_Å": {"Pt–N": 2.315}, "bond_order": 0.19, "relaxed_force_constant_N_per_m": 62, "ligand's_intrinsic_charge_e": 0.13}], "angles_degrees": {"C–Pt–C": [131], "C–Pt–N": [114, 116]}, "centre's_charge_e": {"intrinsic": 0.34, "Bader": 0.21}, "dipole_moment_D": 5.92, "highest_filled_level_eV": -6.65, "orbital_gap_eV": 4.99, "zero_point_energy_kJ_per_mol": 141.7, "entropy_at_298_K_J_per_mol_K": 389, "strongest_harmonic_infrared_bands_[cm⁻¹,km/mol]": [[1147, 122], [1659, 57], [2079, 1671], [2134, 347], [3645, 35]], "atoms_Å": "Pt 0.000 0.000 0.000; C 1.146 0.601 -1.351; O 1.945 1.007 -2.061; C 0.213 -0.015 1.856; O 0.480 0.040 2.967; N -2.000 -0.859 -0.788; H -2.597 -1.186 -0.041; H -1.826 -1.635 -1.414; H -2.506 -0.152 -1.307"}}, {"species": "CO", "name": "carbon monoxide", "formula": "CO", "smiles": "[C-]#[O+]", "spin": "singlet"}], "run_times": ["search over shapes, conformers and spins, with the learned potential OrbMol-v2, 3 runs (2 to 11 atoms): 11 to 32 s each on 4 vCPUs (AMD EPYC, Intel Xeon).", "PBE0-D3(BJ) relaxations and vibrations, in the DFT code (11 atoms): 483 s on 8 vCPUs (AMD EPYC).", "single points in four functionals, with PBE0's charges and bond orders, in the DFT code (11 atoms): 98 s on 8 vCPUs (AMD EPYC).", "PBE0-D3(BJ) relaxations and vibrations, in the DFT code, 2 runs (2 to 9 atoms): 6 to 369 s each on 4 vCPUs (AMD EPYC).", "single points in four functionals, with PBE0's charges and bond orders, in the DFT code, 2 runs (2 to 9 atoms): 9 to 89 s each on 4 vCPUs (AMD EPYC).", "PBE0 single points without and with spin–orbit coupling, in the DFT code, 3 runs (2 to 11 atoms): 3 to 19 s each on 4 vCPUs (AMD EPYC).", "CCSD(T) in a triple-zeta basis, and MP2 in a quadruple-zeta one, in the DFT code, 2 runs (9 to 11 atoms): 69 to 247 s each on 16 vCPUs (AMD EPYC).", "CCSD(T) in a triple-zeta basis, and MP2 in a quadruple-zeta one, in the DFT code (2 atoms): 3 s on 4 vCPUs (AMD EPYC).", "PBE0-D3(BJ) single points of the two unrelaxed fragments, in the DFT code (9 atoms): 11 s on 4 vCPUs (AMD EPYC)."]}